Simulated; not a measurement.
{"material": "amorphous SiO₂/largely crystalline HfO₂ with an oxide layer of 75% Be and 25% Ga", "family": "dipole layers between amorphous silica and largely crystalline hafnia", "design": {"dopant": "Ga", "codopant": "Be", "share": 75}, "added_cations_1e14_per_cm2": {"Be": 5.44, "Ga": 1.81}, "method": "Learned potentials made this structure. NEP89 quenched the two films, and PET-MAD relaxed them, and then, with every mass set to 25 u, melted the middle of the stack at 5000 K, held it at 3200 K for 4.5 ps, cooled it to 1400 K in 9 ps and then to 100 K, and relaxed it. r²SCAN at 500 eV (PAW, Γ point, dipole correction) then relaxed it for up to 12 steps, towards 0.12 eV/Å. Atoms tagged 0 stayed where the potentials put them, and those tagged 2 moved as one body. The undoped stacks' and crystalline oxides' values were calculated beforehand in the DFT code, with the same PAW files. A threshold shift is the vacuum step of a blank, which is the same stack with a layer of HfO₂, less this stack's.", "check_against_measurements": "This method missed its check: for six elements, differences between mean shifts were 0.32 V off, where 0.25 was allowed and predicting no change gives 0.44. That supports a large change's direction, and not its size. The other quantities are unchecked. No measured shift was compared for Be. No measured shift was compared for Ga.", "limits": "There is no silicon channel, gate metal or fixed charge, and the layer was put at the interface by hand. The potentials have no explicit long-range electrostatics. PET-MAD's energies favour large dipoles more than r²SCAN's do, so it probably exaggerates differences between layers. The slab's free faces can set its gap. The melt's height is fixed by an assumed volume for each oxide, which the added thickness mostly repeats.", "note": "This is one small glass. Its step scatters from glass to glass by 0.6 to 1.2 V, depending on the layer, so only the mean of many is a prediction. A state's shares are as the DFT code divides it among the atoms, and another division would give other shares.", "zero_of_the_shifts": "The blank only adds HfO₂ to HfO₂, which should shift nothing, yet its vacuum step lies 0.26 ± 0.05 V from that of the stack with no layer, for an unknown cause. So the zero of these shifts is unsure by about that much, and those from the blank were mostly more negative than the measured ones.", "threshold_shift_of_all_cells_V": {"mean": 0.144, "standard_error": 0.078, "cells": 127, "mean_from_the_stack_with_no_layer": 0.412}, "r2SCAN": {"vacuum_step_hafnia_less_silica_eV": -2.385, "slab_gap_eV": 3.22, "highest_filled_state_shares": {"O": 0.94, "Si": 0.04, "Hf": 0.0, "Ga": 0.0, "Be": 0.02}, "lowest_empty_state_shares": {"O": 0.39, "Si": 0.0, "Hf": 0.61, "Ga": 0.0, "Be": 0.0}, "threshold_shift_V": 0.777, "largest_force_left_eV_per_angstrom": 0.081, "dopants": {"Be": {"effective_coordination_number": 3.2, "oxygen_bond_angstrom": 1.572, "share_of_its_oxygens_on_Si": 0.59, "share_of_its_oxygens_on_Hf": 0.53}, "Ga": {"effective_coordination_number": 4.04, "oxygen_bond_angstrom": 1.858, "share_of_its_oxygens_on_Si": 0.0, "share_of_its_oxygens_on_Hf": 1.0}}, "Si_O_Si_bridges": 41, "oxygens_on_one_Si": 14, "O_O_bonds": 0}, "structure_from_the_learned_potentials": {"cell_angstrom": [10.5, 10.5, 27.0], "elements": "O O O Si O Si O Si O O O Si Si O Si O Si O O Si O O O Si Si O O O Si Si O Si O Si O Si O Si O Si O O Si O Si O O O O Si O O O O O O O O O O Si O Si O Si O O O O O Si O Hf Hf O Hf O O O O O O Hf O Hf Hf O Hf O Hf O O O O O Hf Hf Hf O O Hf O Hf O O O O Hf Hf O O O Hf O O O Hf O O Hf O O O Hf O O O O O O Hf O Hf O O O Hf O O Hf O O Hf O Ga Be Be O O Be O O Be Be Ga O O O O O Be", "tags": "11101001101000111110100100000011100101010110010010110101001111001000111022211212212212111122111211121212112121212212112221222121211121221212122111111111111111111", "positions_angstrom": [[2.515, 5.867, 9.716], [3.514, 1.332, 11.426], [4.76, 0.087, 9.604], [3.048, 6.274, 8.276], [5.597, 5.662, 9.55], [3.704, 4.766, 5.81], [3.866, 1.414, 7.321], [3.573, 10.43, 10.656], [1.817, 9.489, 13.462], [5.513, 8.206, 5.196], [2.904, 2.832, 15.359], [8.765, 9.824, 6.128], [5.03, 0.634, 8.138], [2.208, 0.648, 5.372], [2.606, 8.473, 12.514], [6.433, 8.458, 12.396], [5.612, 7.097, 8.816], [7.816, 9.933, 10.799], [8.648, 1.514, 9.625], [8.962, 6.721, 6.32], [2.484, 7.462, 15.686], [8.94, 5.704, 7.599], [10.147, 10.12, 5.284], [3.685, 3.706, 14.234], [7.987, 1.631, 8.115], [7.657, 6.452, 5.349], [0.04, 3.918, 8.756], [5.44, 9.821, 7.246], [5.764, 9.775, 5.639], [8.961, 4.293, 8.396], [3.893, 9.312, 11.84], [7.324, 8.424, 11.017], [0.918, 1.523, 9.056], [3.611, 1.467, 5.72], [2.461, 5.691, 5.207], [3.541, 6.68, 14.817], [8.666, 0.412, 7.318], [0.148, 4.231, 12.422], [1.766, 6.825, 7.454], [1.001, 10.4, 8.905], [6.324, 6.992, 7.393], [7.815, 4.307, 9.646], [3.708, 2.918, 11.119], [6.371, 1.542, 8.188], [6.106, 6.777, 5.788], [1.156, 9.533, 16.518], [8.414, 3.063, 7.466], [5.112, 5.533, 5.384], [2.264, 9.977, 9.843], [1.471, 6.856, 5.845], [6.367, 8.121, 9.77], [10.125, 9.797, 9.484], [4.819, 0.511, 5.044], [0.57, 3.742, 14.012], [8.879, 8.308, 6.724], [3.576, 3.481, 12.658], [3.632, 4.993, 7.431], [3.628, 3.132, 5.398], [7.899, 2.989, 13.652], [10.085, 0.379, 11.791], [9.18, 0.2, 10.455], [8.55, 7.428, 11.263], [1.202, 9.896, 5.79], [1.726, 8.403, 5.311], [6.336, 4.508, 10.391], [1.096, 9.805, 7.395], [4.09, 7.516, 8.474], [7.354, 10.024, 5.312], [5.175, 3.305, 10.492], [2.476, 3.283, 10.128], [0.896, 2.969, 9.812], [10.402, 6.494, 5.578], [4.073, 9.492, 21.522], [9.33, 9.487, 21.534], [5.22, 0.739, 21.956], [2.66, 9.443, 17.765], [3.778, 4.796, 17.372], [0.294, 2.487, 20.138], [1.55, 7.588, 18.239], [5.546, 5.991, 20.137], [5.216, 4.242, 21.951], [7.433, 9.143, 16.196], [4.069, 5.988, 21.522], [8.076, 2.487, 19.951], [9.253, 2.419, 18.005], [1.411, 0.739, 20.42], [1.592, 4.329, 18.32], [0.469, 7.736, 16.195], [7.285, 5.327, 15.993], [10.445, 10.188, 13.596], [0.297, 9.488, 20.139], [8.071, 5.99, 19.951], [4.914, 6.465, 15.654], [9.526, 4.511, 17.982], [6.705, 4.483, 18.342], [1.406, 7.738, 20.416], [7.217, 4.782, 13.762], [2.665, 2.748, 17.511], [9.362, 7.615, 17.48], [2.78, 0.744, 21.895], [7.976, 1.488, 14.794], [10.473, 7.733, 21.949], [8.134, 5.915, 17.779], [5.216, 7.739, 21.953], [1.244, 5.309, 12.076], [6.843, 0.431, 18.264], [8.034, 0.739, 21.913], [5.504, 8.24, 16.664], [4.071, 2.488, 21.524], [0.511, 2.876, 16.679], [2.819, 5.985, 19.933], [8.03, 2.481, 16.564], [1.407, 4.237, 20.417], [2.825, 9.5, 19.934], [4.758, 2.486, 17.33], [5.551, 9.492, 20.143], [7.599, 8.572, 14.225], [7.978, 6.674, 13.732], [2.776, 4.24, 21.89], [9.328, 2.484, 21.534], [0.291, 5.986, 20.134], [5.584, 8.703, 14.622], [8.031, 7.739, 21.908], [6.661, 4.239, 20.433], [10.473, 4.236, 21.952], [10.208, 1.289, 14.725], [2.824, 2.486, 19.933], [0.161, 3.054, 11.287], [2.777, 7.741, 21.885], [3.734, 7.49, 13.374], [8.386, 9.471, 17.928], [8.312, 10.31, 13.661], [9.325, 5.985, 21.533], [4.453, 9.979, 16.926], [8.03, 4.238, 21.907], [8.08, 9.496, 19.952], [5.56, 4.299, 16.717], [10.477, 0.736, 21.954], [9.624, 0.483, 17.992], [6.666, 0.74, 20.437], [0.623, 5.58, 16.015], [5.55, 2.489, 20.144], [6.661, 7.74, 20.434], [9.199, 4.967, 12.572], [5.649, 0.926, 16.935], [0.433, 2.575, 15.119], [1.265, 4.931, 14.788], [9.849, 8.457, 14.636], [2.865, 5.199, 14.464], [1.828, 6.241, 10.992], [4.059, 7.737, 17.964], [5.264, 3.996, 14.622], [0.424, 4.493, 17.205], [5.078, 8.537, 13.14], [2.933, 6.256, 18.088], [6.503, 4.957, 11.948], [6.844, 7.672, 18.221], [6.148, 1.073, 15.222], [1.733, 7.687, 11.512], [2.156, 0.9, 18.193], [8.768, 6.438, 12.358]]}, "structure_after_r2SCAN": {"cell_angstrom": [10.5, 10.5, 27.0], "elements": "O O O Si O Si O Si O O O Si Si O Si O Si O O Si O O O Si Si O O O Si Si O Si O Si O Si O Si O Si O O Si O Si O O O O Si O O O O O O O O O O Si O Si O Si O O O O O Si O Hf Hf O Hf O O O O O O Hf O Hf Hf O Hf O Hf O O O O O Hf Hf Hf O O Hf O Hf O O O O Hf Hf O O O Hf O O O Hf O O Hf O O O Hf O O O O O O Hf O Hf O O O Hf O O Hf O O Hf O Ga Be Be O O Be O O Be Be Ga O O O O O Be", "tags": "11101001101000111110100100000011100101010110010010110101001111001000111022211212212212111122111211121212112121212212112221222121211121221212122111111111111111111", "positions_angstrom": [[2.529, 5.85, 9.718], [3.517, 1.366, 11.409], [4.772, 0.092, 9.606], [3.048, 6.274, 8.276], [5.576, 5.661, 9.499], [3.704, 4.766, 5.81], [3.866, 1.414, 7.321], [3.563, 10.475, 10.627], [1.753, 9.5, 13.367], [5.513, 8.206, 5.196], [2.827, 2.851, 15.194], [8.765, 9.824, 6.128], [5.03, 0.634, 8.138], [2.208, 0.648, 5.372], [2.532, 8.494, 12.407], [6.372, 8.492, 12.254], [5.605, 7.1, 8.792], [7.8, 9.991, 10.738], [8.664, 1.555, 9.614], [8.962, 6.721, 6.32], [2.403, 7.489, 15.534], [8.94, 5.704, 7.599], [10.147, 10.12, 5.284], [3.616, 3.739, 14.092], [7.987, 1.631, 8.115], [7.657, 6.452, 5.349], [0.04, 3.918, 8.756], [5.44, 9.821, 7.246], [5.764, 9.775, 5.639], [8.961, 4.293, 8.396], [3.856, 9.343, 11.805], [7.327, 8.476, 10.919], [0.889, 1.518, 9.008], [3.611, 1.467, 5.72], [2.461, 5.691, 5.207], [3.462, 6.702, 14.666], [8.666, 0.412, 7.318], [0.093, 4.279, 12.316], [1.766, 6.825, 7.454], [0.984, 10.4, 8.889], [6.324, 6.992, 7.393], [7.813, 4.318, 9.64], [3.707, 2.937, 11.024], [6.371, 1.542, 8.188], [6.106, 6.777, 5.788], [1.055, 9.62, 16.242], [8.414, 3.063, 7.466], [5.112, 5.533, 5.384], [2.255, 10.016, 9.832], [1.471, 6.856, 5.845], [6.393, 8.15, 9.678], [10.115, 9.794, 9.472], [4.819, 0.511, 5.044], [0.486, 3.78, 13.891], [8.879, 8.308, 6.724], [3.501, 3.569, 12.517], [3.632, 4.993, 7.431], [3.628, 3.132, 5.398], [7.789, 2.999, 13.38], [10.096, 0.427, 11.743], [9.184, 0.23, 10.419], [8.562, 7.507, 11.216], [1.202, 9.896, 5.79], [1.726, 8.403, 5.311], [6.318, 4.514, 10.33], [1.096, 9.805, 7.395], [4.09, 7.516, 8.474], [7.354, 10.024, 5.312], [5.186, 3.291, 10.428], [2.492, 3.256, 10.009], [0.906, 2.957, 9.756], [10.402, 6.494, 5.578], [3.955, 9.617, 21.296], [9.212, 9.612, 21.308], [5.102, 0.864, 21.73], [2.542, 9.563, 17.524], [3.693, 4.88, 17.217], [0.175, 2.612, 19.911], [1.432, 7.711, 18.024], [5.427, 6.116, 19.911], [5.098, 4.367, 21.725], [7.315, 9.256, 15.994], [3.951, 6.114, 21.295], [7.958, 2.613, 19.725], [9.11, 2.541, 17.778], [1.293, 0.864, 20.193], [1.489, 4.474, 18.098], [0.369, 7.795, 16.006], [7.206, 5.4, 15.82], [10.393, 10.235, 13.546], [0.178, 9.614, 19.913], [7.953, 6.116, 19.724], [4.834, 6.514, 15.509], [9.418, 4.621, 17.786], [6.618, 4.589, 18.145], [1.288, 7.863, 20.189], [7.174, 4.812, 13.637], [2.563, 2.856, 17.323], [9.257, 7.737, 17.287], [2.662, 0.869, 21.669], [7.856, 1.542, 14.565], [10.355, 7.859, 21.723], [8.04, 6.034, 17.572], [5.097, 7.865, 21.726], [1.171, 5.401, 12.043], [6.72, 0.545, 18.031], [7.916, 0.865, 21.686], [5.389, 8.34, 16.46], [3.952, 2.614, 21.298], [0.404, 2.98, 16.517], [2.7, 6.111, 19.706], [7.901, 2.594, 16.324], [1.289, 4.362, 20.191], [2.706, 9.625, 19.708], [4.656, 2.569, 17.144], [5.433, 9.617, 19.916], [7.509, 8.623, 14.044], [7.914, 6.713, 13.623], [2.658, 4.366, 21.664], [9.21, 2.61, 21.308], [0.173, 6.111, 19.908], [5.465, 8.76, 14.44], [7.912, 7.865, 21.681], [6.543, 4.365, 20.207], [10.354, 4.361, 21.726], [10.076, 1.357, 14.629], [2.705, 2.612, 19.707], [0.19, 3.072, 11.236], [2.658, 7.866, 21.658], [3.645, 7.469, 13.217], [8.278, 9.597, 17.71], [8.255, 10.35, 13.502], [9.207, 6.11, 21.307], [4.327, 10.08, 16.689], [7.912, 4.364, 21.681], [7.962, 9.622, 19.725], [5.465, 4.386, 16.541], [10.359, 0.862, 21.728], [9.508, 0.61, 17.78], [6.547, 0.866, 20.21], [0.5, 5.66, 15.806], [5.432, 2.615, 19.917], [6.542, 7.866, 20.208], [9.139, 5.002, 12.452], [5.524, 1.02, 16.685], [0.3, 2.642, 14.983], [1.178, 4.997, 14.604], [9.743, 8.481, 14.467], [2.789, 5.219, 14.353], [1.778, 6.287, 10.929], [3.939, 7.856, 17.768], [5.191, 4.046, 14.473], [0.31, 4.586, 17.006], [4.987, 8.602, 12.946], [2.825, 6.365, 17.859], [6.422, 5.038, 11.866], [6.735, 7.784, 18.015], [6.013, 1.164, 14.974], [1.666, 7.753, 11.366], [2.038, 1.0, 17.982], [8.733, 6.485, 12.284]]}, "run_times": ["melt and quench of 2 cells with the learned potential PET-MAD, 64 runs (161 atoms): 1,880 to 5,848 s each on 4 vCPUs (AMD EPYC, Intel Xeon).", "r²SCAN relaxation, 127 runs (161 atoms): 128 to 845 s each on 16 vCPUs (AMD EPYC, Intel Xeon).", "HSE06 single point, 4 runs (161 atoms): 317 to 617 s each on 16 vCPUs (AMD EPYC)."]}